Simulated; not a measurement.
{"formula": "La2Ni4InAl", "space_group": "P-3m1", "property": "relaxed structure and formation energy", "method": {"name": "r²SCAN", "program": "dft", "known_error": "On alloys and other crystals with few anions or none in our tests, it missed measured formation enthalpies by 0.05 eV per atom and volumes by 1.5% on average. Its competing phases and elements may have used any of our builds. Put on one zero, their energies agreed within 0.13 meV per atom in nine of ten, but about one magnetic run in fifty ended in another state."}, "notes": ["A learned potential took the relaxation's first steps, and DFT finished it. No distortion of lower symmetry was looked for, except any that an order of spins or orbitals brings, so the crystal may be unstable against one.", "The hull is built from a list of measured and predicted phases of these elements, in the same method. Most of those were relaxed by a learned potential and then loosely by DFT, which in a few left the potential's cell as it was.", "In our tests the cohesive energies of 22 transition metals missed by 0.4 eV per atom on average, and a compound carries its elements' errors in proportion.", "The states at the Fermi level are averaged over about 0.1 eV.", "A label such as Ni1 counts that element's sites, in the structure's order.", "Our list of phases has no other structure of this formula, so none was compared."], "structure": {"cell": {"a": 4.333, "c": 9.516}, "sites": [["La", "2d", "1/3", "2/3", 0.2555], ["Ni", "2d", "1/3", "2/3", 0.5411], ["Ni", "2d", "1/3", "2/3", 0.954], ["In", "1a", 0, 0, 0], ["Al", "1b", 0, 0, 0.5]], "relaxed_in": "r²SCAN", "before_relaxation": {"source": "a calculated one from the Open Quantum Materials Database", "space_group": "P-3m1", "cell": {"a": 4.329, "c": 9.478}, "sites": [["La", "2d", "1/3", "2/3", 0.2549], ["Ni", "2d", "1/3", "2/3", 0.5471], ["Ni", "2d", "1/3", "2/3", 0.9452], ["In", "1a", 0, 0, 0], ["Al", "1b", 0, 0, 0.5]]}}, "values": {"formation_energy_eV_per_atom": -0.412, "energy_above_hull_meV_per_atom": 74, "cohesive_energy_eV_per_atom": 4.47, "band_gap_eV": 0.0, "states_at_fermi_level_per_eV_per_atom": 0.68, "unenhanced_sommerfeld_coefficient_mJ_per_K2_per_mol_of_atoms": 1.6, "density_g_per_cm3": 7.02, "volume_Å3_per_atom": 19.34, "magnetic_order": "none", "dimensions_of_bonding": 3, "is_polar": false, "nearest_neighbours_Å": {"Ni–Al": 2.53, "Ni–In": 2.54, "La–Ni": 2.72}, "neighbours": {"La": "8 Ni at 2.72 to 3.20 Å, 3 Al at 3.42 Å and 3 In at 3.49 Å", "Ni1": "3 Al at 2.53 Å, 3 Ni at 2.62 Å and 4 La (1 at 2.72 and 3 at 3.16 Å)", "Ni2": "3 In at 2.54 Å, 3 Ni at 2.65 Å and 4 La (1 at 2.87 and 3 at 3.20 Å)", "In": "6 Ni at 2.54 Å and 6 La at 3.49 Å [distorted icosahedron]", "Al": "6 Ni at 2.53 Å and 6 La at 3.42 Å [distorted icosahedron]"}, "lowest_mixture_of_other_formulas": [{"formula": "LaNi4Al", "space_group": "Cmmm", "share_of_atoms": 0.375, "formation_energy_eV_per_atom": -0.419, "structure_is_from": "the Materials Project"}, {"formula": "LaNiIn", "space_group": "C2/m", "share_of_atoms": 0.375, "formation_energy_eV_per_atom": -0.543, "structure_is_from": "OQMD"}, {"formula": "LaNi2Al", "space_group": "R-3m", "share_of_atoms": 0.25, "formation_energy_eV_per_atom": -0.5, "structure_is_from": "Alexandria"}], "energy_above_that_mixture_meV_per_atom": 74}, "notes_on_the_results": {"notes": ["The formation energy is relative to double hcp La, ferromagnetic fcc Ni, tetragonal In and fcc Al.", "No lower state came from starting with parallel or opposed spins."]}, "run_times": {"relaxation_and_ground_state": ["The learned potential PET-OMat, first guess at the structure, which DFT may not use (8 atoms): 8 s on 4 vCPUs (Intel Xeon).", "r²SCAN single point, 11 runs (8 atoms): from 11 s (243 k-points, light settings) to 27 s (243 k-points, spin-polarised, light settings) on 4 vCPUs (AMD EPYC), summing to 3.6 min.", "r²SCAN relaxation (8 atoms, 243 k-points, 5 steps): 20 s on 4 vCPUs (AMD EPYC).", "r²SCAN single point with band energies (8 atoms, 324 k-points, bands at 191 k-points): 10 s on 16 vCPUs (AMD EPYC).", "Together these used 19 vCPU-minutes."]}}